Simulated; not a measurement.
{"formula": "GaF3", "space_group": "R-3c", "property": "Raman spectrum", "method": {"name": "harmonic modes at Γ, from force constants, Born charges and Raman tensors by perturbation theory in r²SCAN, with Placzek's formula for a powder's areas at 532 nm and 300 K, off resonance", "program": "The DFT code, with our own scripts for the modes, their symmetries and their areas", "known_error": "In our tests on 40 insulators, half of 110 measured Raman lines were met within 1.4%, and nine in ten within 7%; the line of largest area was the one that is measured strongest in 8 of 10 crystals (whose spectra we took from memory), and no efficiency was set against a measured one."}, "notes": ["Strongest means of largest area. Widths aren't calculated, and a narrow line may stand taller.", "Only a few kinds of bond are examined in naming a mode's motion, so it may also stretch others.", "The remaining notes are on the crystal's structure and ground state.", "The gap of a halide in r²SCAN is typically 25 to 35% too narrow, by our tests."], "structure": {"cell": {"a": 4.936, "c": 13.1}, "sites": [["Ga", "6b", 0, 0, 0], ["F", "18e", 0.3805, 0, 0.25]], "relaxed_in": "r²SCAN", "starting_structure": "a measured one from the Crystallography Open Database"}, "values": {"lines_allowed_by_symmetry": 4, "strongest_line_cm-1": 237, "strongest_line_percent_of_area": 93, "strongest_line_efficiency_1e-9_per_cm_per_sr": 46, "total_efficiency_1e-9_per_cm_per_sr": 50, "lines": [{"frequency_cm-1": 147, "symmetry": "Eg", "area_percent_of_strongest": 4, "kinetic_energy_and_motion": "F 100%"}, {"frequency_cm-1": 237, "symmetry": "A1g", "area_percent_of_strongest": 100, "kinetic_energy_and_motion": "F 100%"}, {"frequency_cm-1": 337, "symmetry": "Eg", "area_percent_of_strongest": 2, "kinetic_energy_and_motion": "F 100%"}, {"frequency_cm-1": 420, "symmetry": "Eg", "area_percent_of_strongest": "<1", "kinetic_energy_and_motion": "F 100%; stretches Ga–F"}], "optical_modes_by_where_symmetry_allows_them": {"Raman": "A1g + 3Eg", "infrared": "2A2u + 4Eu", "neither Raman nor infrared": "2A1u + 2A2g"}, "mean_electronic_permittivity": 2.23}, "ground_state": {"method": "r²SCAN", "program": "dft", "energy_above_hull_meV_per_atom": 0, "magnetic_order": "none"}, "notes_on_the_results": {"notes": ["In the vibration at 237 cm⁻¹, with the largest move of an atom taken as 0.1 Å, the first-order changes of length include +0.03 Å for Ga–F (1.89 Å long).", "A separate calculation of its harmonic spectrum, by frozen waves, found no imaginary mode at its own wavevectors."]}, "run_times": {"this_property": ["r²SCAN DFPT Γ-point phonons, permittivity and Born charges with their ground state (8 atoms, 100 k-points, further k-points of its own for the field's response): 25 s on 4 vCPUs (AMD EPYC).", "r²SCAN DFPT Raman tensors and χ⁽²⁾ with their ground state (8 atoms, 4×4×4 k-mesh, further k-points of its own for the field's response): 8 s on 16 vCPUs (AMD EPYC).", "Together these used 3.8 vCPU-minutes."]}}